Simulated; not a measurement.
{"formula": "SrLa2As3", "space_group": "P-3m1", "property": "Bader charges", "method": {"name": "r²SCAN+rVV10, with Bader's analysis of the density", "program": "our DFT code", "known_error": "In our tests on over 100 crystals, our DFT code's and VASP's mean charges of an element differed by 0.01 e in the median, and by about 0.3 e at most, in perchlorates, where our DFT code's match a calculation with all the electrons."}, "notes": ["Sites are numbered by element in the order of the structure's list, and are given only where an element's atoms differ by 0.05 e or more.", "A Bader charge is not an oxidation state: in a salt it's usually smaller, and in an alloy it also counts how the atoms share the space.", "Our own script averages the atoms' charges, and gives any maximum of the density on a bond between two like atoms of a non-metal or metalloid to those atoms.", "Electrons between the atoms, as in an electride, count as an atom's unless the density has a maximum there."], "values": {"mean_charges_e": {"Sr": 1.43, "La": 1.66, "As": -1.58}, "charges_of_unlike_sites_e": {"As1": -1.53, "As2": -1.6}, "mean_basin_volumes_Å3": {"Sr": 20.1, "La": 23.1, "As": 38.1}}, "structure": {"cell": {"a": 4.395, "c": 10.79}, "sites": [["Sr", "1a", 0, 0, 0], ["La", "2d", "1/3", "2/3", 0.3319], ["As", "1b", 0, 0, 0.5], ["As", "2d", "1/3", "2/3", 0.8214]], "relaxed_in": "r²SCAN+rVV10", "starting_structure": "a calculated one from the Alexandria database"}, "ground_state": {"method": "r²SCAN+rVV10", "program": "our DFT code", "energy_above_hull_meV_per_atom": 103, "magnetic_order": "none"}, "run_times": {"this_property": ["Our DFT code, r²SCAN+rVV10 single point with Bader charges (6 atoms, 605 k-points): 31 s on 4 vCPUs (Intel Xeon)."]}}